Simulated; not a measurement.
{"formula": "NaInPaBr6", "space_group": "P-31c", "property": "orbital make-up of the electronic states", "method": {"name": "r²SCAN+rVV10, with Löwdin's projections of the states", "program": "our DFT code", "known_error": "In our tests on 61 crystals, our DFT code and VASP agreed within 0.05 eV on a centre and 1 point on a share nine times in ten, but another choice of orbitals often changes a share by 10 to 60% of itself, and typically moves a centre by 0.1 eV, or by 0.3 for an early metal's d and 0.7 for a metal's p."}, "notes": ["Our DFT code projects the states on free atoms' orbitals, made orthogonal by Löwdin's method, and our own script averages over energy, so counts and shares are approximate.", "A shell's centre is the mean energy of the middle 80% of its filled states, over all its element's atoms, and its marks are the means around their 10% and 90% points. Its count includes its share of the bonds, so a formally empty shell has one too.", "Energies are from the valence-band top, and states are counted down to −12 eV, or −17 for In 5s, In 5p, Pa 6d and Br 4p. A shell may have gaps between its marks, so its centre is a mean and needn't be a level. Weight in a distant band can pull a mark far out, and the centre too.", "In reality the 5f states of Pa are much changed by spin–orbit coupling and by correlation, which are left out, so their figures are only a rough guide.", "The shares of the highest filled and the lowest empty state are means over any states that are degenerate with them. Those within 0.3 eV can differ, since a flatter band nearby can outweigh that state.", "The rest of the states lies in shells that aren't named, such as most elements' outer s, or in no orbital, as between the atoms. Most metals' empty p shells aren't projected on, so their neighbours' counts and shares take in part of that weight.", "The d shell of Pa is wide enough to take in part of the neighbours' states, so its weight in the filled states can be too high.", "These states are calculated without spin–orbit coupling, which would split Br 4p and In 5p.", "The remaining notes are on the crystal's structure and ground state.", "Few compounds of Pa have been made, so a missing competing phase is likelier than usual.", "A partly filled 5f shell has several states in r²SCAN, and a calculation can end in one that is up to 0.1 eV per atom above the lowest, with another gap and another ranking of the magnetic orders.", "r²SCAN puts the filled 5f levels of protactinium too high and the empty ones too low, so the real gap may be much wider than r²SCAN's, as it was by 1.5 to 2 eV in our tests of three dioxides.", "With spin–orbit coupling a gap in r²SCAN+rVV10 is usually too narrow, so it needn't be nearer the real one than the gap without.", "r²SCAN+rVV10 can choose the wrong magnetic order, or give one to a crystal that really has none."], "caution": "The crystal's structure or ground state is in some doubt; see the notes after the results.", "structure": {"cell": {"a": 7.417, "c": 13.499}, "sites": [["Na", "2c", "1/3", "2/3", 0.25], ["In", "2b", 0, 0, 0], ["Pa", "2d", "2/3", "1/3", 0.25], ["Br", "12i", 0.0128, 0.3711, 0.6295]], "relaxed_in": "r²SCAN+rVV10", "starting_structure": "a calculated one from the Alexandria database"}, "values": {"filled_shells": {"In 5s": {"electrons_per_atom": 1.9, "centre_eV": -3.2, "lower_mark_eV": -5.5, "upper_mark_eV": -1.2}, "In 5p": {"electrons_per_atom": 0.8, "centre_eV": null, "lower_mark_eV": null, "upper_mark_eV": -3.1}, "Pa 6d": {"electrons_per_atom": 2.2, "centre_eV": null, "lower_mark_eV": null, "upper_mark_eV": -3.2}, "Pa 5f": {"electrons_per_atom": 1.8, "centre_eV": -1.24, "lower_mark_eV": -3.4, "upper_mark_eV": 0.0}, "Br 4p": {"electrons_per_atom": 5.3, "centre_eV": -3.42, "lower_mark_eV": -4.6, "upper_mark_eV": -2.6}}, "shares_within_0.3_eV_of_the_valence_band_top_percent": {"Pa 5f": 99}, "shares_within_0.3_eV_of_the_conduction_band_bottom_percent": {"Pa 5f": 86, "Br 4p": 10, "In 5p": 1, "the rest": 3}, "shares_of_the_highest_filled_state_percent": {"Pa 5f": 98, "Br 4p": 1, "In 5s": 1}, "shares_of_the_lowest_empty_state_percent": {"Pa 5f": 87, "Br 4p": 7, "In 5p": 3, "the rest": 3}, "other_spins_edge_below_the_valence_band_top_eV": 0.87, "other_spins_edge_above_the_conduction_band_bottom_eV": 0.42, "top_and_bottom_have_opposite_spins": false}, "ground_state": {"method": "r²SCAN+rVV10", "program": "our DFT code", "energy_above_hull_meV_per_atom": 22, "magnetic_order": "ferromagnetic", "kind_of_order_is_decided_in_this_method": false}, "notes_on_the_results": {"notes": ["Part of In 5p lies far down, among the s bands, which pull its lower mark down to −15.5 eV, and can pull its centre too, which comes out at −5.72 eV, so neither is given as a value.", "Part of Pa 6d lies far down, among the s bands, which pull its lower mark down to −15.7 eV, and can pull its centre too, which comes out at −5.66 eV, so neither is given as a value.", "The remaining notes are on the crystal's structure and ground state.", "The ground state's moments on protactinium are the spins alone, without the orbital moments that spin–orbit coupling brings. The real moments on protactinium, and their order, may be quite different, or they may vanish.", "The magnetic order is undecided, since the lowest states are too close to rank with confidence. The spins lie 7.4 Å or more apart and hardly couple, so they would be paramagnetic at all but the lowest temperatures."]}, "run_times": {"this_property": ["Our DFT code, r²SCAN+rVV10 single point with density of states (18 atoms, 48 k-points, 405-point k-mesh for the density of states, spin-polarised): 96 s on 16 vCPUs (Intel Xeon)."]}}